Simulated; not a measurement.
{"material": "amorphous B₀.₆Hf₀.₄O₁.₇ on 4H-SiC", "family": "amorphous insulators on GaN and silicon carbide", "design": {"channel": "4H-SiC", "host": "B", "guest": "Hf", "share": 0.4, "nitrogen": 0}, "what": "one cell of amorphous B₀.₆Hf₀.₄O₁.₇", "formula": "Hf17B26O73", "method": "Quenched from the melt with the learned potential PET-MAD, which also gave the vibrations, and relaxed with its cell in r²SCAN (our DFT code). The gap with vibrations is from one snapshot, so its difference from the gap at rest is noisy. A gap is at Γ. It passes over one filled level for every 20 anions, and up to as many empty ones that are spread over fewer than ten atoms. The optical permittivity is from r²SCAN in VASP.", "check_against_measurements": {"summary": "Barriers for holes were compared with 18 photoemission values from three groups, mostly of simple oxides on GaN. A change of insulator within one group's values was 0.63 eV off, against 1.03 eV for predicting no change, but among the metal oxides alone it was hardly better than predicting no change. Barriers for electrons failed the same check (1.6 eV off, no better than no change), and oxynitrides, the interface's own dipole and the other properties are unchecked.", "properties": {"barrier for holes": {"bar": "missed, with an error in a change of 0.63 eV, where 0.5 was allowed and predicting no change gives 1.03", "least_change_taken_as_resolved": "0.65 eV"}}, "failed": {"barrier for electrons": "an error in a change of 1.63 eV, against a bar of 0.50 and 1.60 for predicting no change"}}, "known_limit": "Against 12 measured cases on GaN and SiC, ten of this method's conduction edges were within about 0.8 eV, as often high as low. MgO's was about 3 eV too low, and that of an oxide of Al and Ti 1.5 eV too high. So a change in the barrier for electrons between insulators was no better than predicting none.", "caveats": ["By our own rule, a cell is partly crystallised if its cations' strongest Bragg peak is over half a perfect crystal's. Glassy ones have 0.15 to 0.4 of it, and some lie between.", "The hybrid's gaps of these glasses can miss those of real films by about 2 eV either way. Silica's is 9.9 eV against a measured 8.9 (Afanas'ev and Stesmans, 2000), and MgO's barriers on GaN are 2.3 eV for holes and 0.1 for electrons, against a measured 1.2 and 2.8 (Supardan and colleagues, 2019)."], "quench_ps": 14.1, "partly_crystallised": false, "density_g_cm3": 4.602, "optical_permittivity_zz": 2.775, "gap_ev": {"r2scan": 5.036, "hse06": 6.253, "dielectric_dependent_pbe0": 8.175, "dielectric_dependent_pbe0_with_vibrations": 7.958}, "cations": {"B": {"anions_around": 3.038, "median_bond_angstrom": 1.374}, "Hf": {"anions_around": 6.588, "median_bond_angstrom": 2.14}}, "largest_force_left_ev_angstrom": 0.048, "structure_from_learned_potential": {"lattice_angstrom": [[11.708, 0.0, 0.0], [0.0, 11.708, 0.0], [0.0, 0.0, 11.708]], "sites_fractional": [["O", 0.9427, 0.567, 0.4631], ["Hf", 0.1088, 0.4084, 0.718], ["O", 0.5125, 0.0444, 0.8599], ["B", 0.6497, 0.3107, 0.818], ["B", 0.7012, 0.2352, 0.5512], ["O", 0.2338, 0.2937, 0.646], ["O", 0.9379, 0.5723, 0.2651], ["B", 0.8842, 0.5905, 0.3662], ["B", 0.6639, 0.5883, 0.3459], ["O", 0.4407, 0.6152, 0.7754], ["O", 0.8826, 0.9537, 0.8144], ["O", 0.4357, 0.6767, 0.5328], ["O", 0.7746, 0.6429, 0.3664], ["O", 0.8414, 0.6736, 0.993], ["Hf", 0.2177, 0.5713, 0.1878], ["O", 0.2425, 0.0856, 0.9003], ["O", 0.3883, 0.8891, 0.0174], ["B", 0.7803, 0.9272, 0.7451], ["O", 0.4641, 0.2252, 0.552], ["O", 0.1841, 0.7208, 0.5522], ["O", 0.6351, 0.8733, 0.4059], ["Hf", 0.3252, 0.52, 0.9101], ["O", 0.0702, 0.6485, 0.1323], ["B", 0.1767, 0.7506, 0.8822], ["O", 0.2145, 0.0165, 0.3337], ["O", 0.9078, 0.4818, 0.9765], ["B", 0.5215, 0.2867, 0.4687], ["B", 0.6457, 0.7759, 0.7844], ["O", 0.7613, 0.3382, 0.7943], ["Hf", 0.1243, 0.8616, 0.6485], ["O", 0.6271, 0.5785, 0.2388], ["B", 0.1929, 0.9361, 0.4125], ["Hf", 0.5919, 0.5973, 0.6339], ["O", 0.8206, 0.93, 0.2044], ["O", 0.7565, 0.5773, 0.6119], ["B", 0.8825, 0.5849, 0.932], ["O", 0.2315, 0.6556, 0.8442], ["O", 0.0922, 0.3476, 0.5197], ["O", 0.9511, 0.7805, 0.634], ["O", 0.5817, 0.7707, 0.8828], ["Hf", 0.4056, 0.3341, 0.6927], ["O", 0.9352, 0.8765, 0.0381], ["Hf", 0.7753, 0.8297, 0.3336], ["O", 0.4157, 0.9916, 0.3367], ["B", 0.995, 0.4136, 0.9405], ["O", 0.4154, 0.3655, 0.8712], ["B", 0.9714, 0.0319, 0.8102], ["B", 0.3117, 0.8052, 0.0316], ["O", 0.4467, 0.2178, 0.0088], ["O", 0.108, 0.9251, 0.4901], ["O", 0.8795, 0.8496, 0.4578], ["O", 0.3231, 0.0631, 0.1669], ["Hf", 0.9146, 0.5938, 0.6491], ["B", 0.3208, 0.0254, 0.2754], ["O", 0.9158, 0.6213, 0.8216], ["O", 0.9611, 0.116, 0.8882], ["O", 0.4618, 0.3538, 0.395], ["O", 0.6019, 0.5645, 0.4402], ["O", 0.3138, 0.8031, 0.6937], ["B", 0.1516, 0.2545, 0.5583], ["Hf", 0.3143, 0.627, 0.65], ["O", 0.2782, 0.4693, 0.7423], ["O", 0.7611, 0.8102, 0.7973], ["O", 0.1343, 0.1453, 0.5644], ["O", 0.6048, 0.761, 0.68], ["O", 0.9125, 0.7605, 0.2084], ["Hf", 0.37, 0.0635, 0.0024], ["O", 0.1721, 0.6646, 0.3588], ["O", 0.382, 0.5511, 0.2572], ["B", 0.3522, 0.9068, 0.6572], ["B", 0.8752, 0.8528, 0.5735], ["B", 0.5282, 0.5914, 0.8569], ["O", 0.2547, 0.4823, 0.052], ["O", 0.639, 0.2922, 0.4686], ["O", 0.2591, 0.9796, 0.6573], ["O", 0.2709, 0.8379, 0.4121], ["O", 0.9837, 0.299, 0.9636], ["O", 0.082, 0.244, 0.7927], ["B", 0.893, 0.8626, 0.1434], ["Hf", 0.2101, 0.1276, 0.7352], ["B", 0.6098, 0.8264, 0.9857], ["Hf", 0.4682, 0.8566, 0.4196], ["O", 0.6719, 0.1284, 0.5831], ["O", 0.476, 0.4648, 0.6044], ["O", 0.6797, 0.998, 0.7736], ["Hf", 0.4955, 0.6606, 0.1578], ["O", 0.472, 0.7534, 0.293], ["O", 0.1562, 0.4535, 0.2919], ["O", 0.2077, 0.8129, 0.9739], ["O", 0.06, 0.01, 0.7392], ["O", 0.0852, 0.4549, 0.879], ["O", 0.5764, 0.2715, 0.7335], ["O", 0.3799, 0.1622, 0.7318], ["B", 0.2077, 0.7387, 0.4379], ["B", 0.8223, 0.3476, 0.694], ["B", 0.6143, 0.9929, 0.8745], ["Hf", 0.5341, 0.0971, 0.6762], ["O", 0.0819, 0.7907, 0.8203], ["O", 0.6481, 0.9374, 0.9719], ["O", 0.8024, 0.9242, 0.6275], ["O", 0.2782, 0.5162, 0.5064], ["O", 0.0855, 0.5523, 0.6322], ["O", 0.6258, 0.5575, 0.8061], ["O", 0.6023, 0.7729, 0.0853], ["B", 0.9757, 0.6597, 0.1934], ["B", 0.0119, 0.2204, 0.8844], ["O", 0.7943, 0.294, 0.5954], ["O", 0.3293, 0.7085, 0.0983], ["B", 0.4899, 0.2967, 0.9403], ["Hf", 0.1172, 0.5034, 0.4433], ["Hf", 0.4302, 0.5154, 0.4179], ["Hf", 0.9155, 0.7934, 0.8933], ["O", 0.6066, 0.3153, 0.9262], ["O", 0.4841, 0.5764, 0.9681], ["O", 0.4535, 0.9432, 0.61], ["O", 0.9209, 0.416, 0.6956]]}, "structure_after_r2scan": {"lattice_angstrom": [[11.726, -0.041, 0.118], [-0.041, 12.176, 0.262], [0.118, 0.262, 11.338]], "sites_fractional": [["O", 0.9452, 0.567, 0.4581], ["Hf", 0.1071, 0.4039, 0.7223], ["O", 0.516, 0.0508, 0.8569], ["B", 0.6474, 0.3126, 0.8178], ["B", 0.7054, 0.2459, 0.544], ["O", 0.235, 0.2966, 0.6541], ["O", 0.9398, 0.5762, 0.2518], ["B", 0.8882, 0.5911, 0.3572], ["B", 0.6679, 0.5922, 0.3488], ["O", 0.4388, 0.6108, 0.7824], ["O", 0.8804, 0.9469, 0.809], ["O", 0.4346, 0.6789, 0.5434], ["O", 0.7799, 0.6422, 0.3595], ["O", 0.8494, 0.6664, 0.0027], ["Hf", 0.2149, 0.5783, 0.1843], ["O", 0.2404, 0.0902, 0.9115], ["O", 0.3903, 0.8941, 0.0132], ["B", 0.7771, 0.9248, 0.7423], ["O", 0.4676, 0.2422, 0.5458], ["O", 0.1745, 0.7249, 0.5556], ["O", 0.6372, 0.8424, 0.3999], ["Hf", 0.326, 0.5129, 0.9104], ["O", 0.0747, 0.6579, 0.1159], ["B", 0.1806, 0.742, 0.8808], ["O", 0.2396, 0.0207, 0.3459], ["O", 0.895, 0.474, 0.984], ["B", 0.5286, 0.31, 0.4638], ["B", 0.6381, 0.7791, 0.7856], ["O", 0.7558, 0.3472, 0.7877], ["Hf", 0.1299, 0.8674, 0.6567], ["O", 0.626, 0.5762, 0.2427], ["B", 0.2028, 0.9351, 0.4144], ["Hf", 0.5915, 0.5995, 0.6405], ["O", 0.8277, 0.9243, 0.1921], ["O", 0.7581, 0.5814, 0.6195], ["B", 0.8815, 0.5785, 0.9412], ["O", 0.23, 0.6482, 0.8432], ["O", 0.0985, 0.3514, 0.5236], ["O", 0.9458, 0.7801, 0.647], ["O", 0.569, 0.7806, 0.8845], ["Hf", 0.407, 0.3367, 0.6918], ["O", 0.9401, 0.8685, 0.0205], ["Hf", 0.7842, 0.8219, 0.3275], ["O", 0.4326, 0.9634, 0.3345], ["B", 0.9734, 0.4018, 0.9415], ["O", 0.4157, 0.3669, 0.8762], ["B", 0.964, 0.0279, 0.8102], ["B", 0.319, 0.8079, 0.0264], ["O", 0.448, 0.2139, 0.0091], ["O", 0.116, 0.931, 0.4952], ["O", 0.8847, 0.8379, 0.4563], ["O", 0.3458, 0.0587, 0.1697], ["Hf", 0.9162, 0.5928, 0.6481], ["B", 0.3427, 0.0152, 0.2801], ["O", 0.9133, 0.614, 0.8244], ["O", 0.9397, 0.1135, 0.8788], ["O", 0.4721, 0.3838, 0.3945], ["O", 0.6066, 0.577, 0.4497], ["O", 0.3097, 0.8069, 0.686], ["B", 0.1581, 0.2599, 0.5613], ["Hf", 0.3019, 0.6293, 0.654], ["O", 0.2751, 0.4688, 0.7444], ["O", 0.7532, 0.8107, 0.8007], ["O", 0.1449, 0.154, 0.563], ["O", 0.6026, 0.7587, 0.6781], ["O", 0.9235, 0.7633, 0.2047], ["Hf", 0.378, 0.0634, 0.9989], ["O", 0.1672, 0.6657, 0.3583], ["O", 0.377, 0.5433, 0.2448], ["B", 0.3529, 0.9118, 0.6627], ["B", 0.8748, 0.8471, 0.5754], ["B", 0.5261, 0.5901, 0.8662], ["O", 0.2419, 0.4863, 0.0518], ["O", 0.646, 0.3095, 0.4627], ["O", 0.2617, 0.9817, 0.6788], ["O", 0.2628, 0.8332, 0.4017], ["O", 0.9484, 0.2908, 0.9519], ["O", 0.0733, 0.2398, 0.7932], ["B", 0.9003, 0.8597, 0.1315], ["Hf", 0.2089, 0.1287, 0.7423], ["B", 0.599, 0.8313, 0.989], ["Hf", 0.473, 0.8307, 0.4272], ["O", 0.6721, 0.142, 0.5757], ["O", 0.4813, 0.4688, 0.6125], ["O", 0.6791, 0.9945, 0.7674], ["Hf", 0.495, 0.6504, 0.1544], ["O", 0.463, 0.7143, 0.3158], ["O", 0.1498, 0.4621, 0.2905], ["O", 0.2203, 0.8093, 0.9606], ["O", 0.0621, 0.0089, 0.7488], ["O", 0.0712, 0.4394, 0.8857], ["O", 0.5736, 0.2694, 0.7376], ["O", 0.3788, 0.1651, 0.7293], ["B", 0.1983, 0.7397, 0.4361], ["B", 0.8226, 0.3524, 0.6866], ["B", 0.6138, 0.9937, 0.8712], ["Hf", 0.5305, 0.1055, 0.6681], ["O", 0.0838, 0.7791, 0.8203], ["O", 0.6392, 0.9377, 0.9745], ["O", 0.8005, 0.9195, 0.6202], ["O", 0.2812, 0.529, 0.5058], ["O", 0.0889, 0.5491, 0.6354], ["O", 0.6278, 0.5677, 0.8196], ["O", 0.5948, 0.7745, 0.0927], ["B", 0.9795, 0.6646, 0.1801], ["B", 0.9895, 0.2154, 0.8775], ["O", 0.8009, 0.2961, 0.5895], ["O", 0.3349, 0.7155, 0.1005], ["B", 0.4906, 0.2972, 0.9444], ["Hf", 0.1188, 0.5063, 0.4463], ["Hf", 0.4344, 0.5388, 0.4127], ["Hf", 0.9128, 0.7817, 0.8809], ["O", 0.606, 0.3214, 0.93], ["O", 0.4811, 0.572, 0.9813], ["O", 0.454, 0.9492, 0.6143], ["O", 0.9206, 0.4189, 0.689]]}, "run_times": ["r²SCAN and HSE06 on the channel's crystal in our DFT code (8 atoms): 8 s on 16 vCPUs (Intel Xeon).", "melt, quench and vibrations of the glass with PET-MAD, 6 runs (116 atoms): 936 to 1,379 s each on 4 vCPUs (Intel Xeon).", "r²SCAN relaxation of the glass in our DFT code, 6 runs (116 atoms): 225 to 926 s each on 16 vCPUs (AMD EPYC).", "levels of the glass in our DFT code, once with HSE06 and twice with dielectric-dependent PBE0, 6 runs (116 atoms): 407 to 708 s each on 16 vCPUs (AMD EPYC, Intel Xeon).", "melt and quench of the insulator on the channel with PET-MAD, 10 runs (288 atoms): 691 to 1,654 s each on 16 vCPUs (AMD EPYC, Intel Xeon).", "r²SCAN relaxation of the stack in our DFT code, 10 runs (384 atoms): 227 to 401 s each on 16 vCPUs (Intel Xeon)."]}